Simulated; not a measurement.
{"formula": "Y2MgSe4", "space_group": "Fd-3m", "property": "refractive index and optical absorption", "method": {"name": "r²SCAN+rVV10 by independent particles, moved to HSE06's gap, without excitons, local fields, phonons or spin–orbit coupling", "program": "dft", "known_error": "In our tests on 54 crystals with direct gaps over 1.2 eV, it missed the refractive index measured below the gap by 3% on average, while Abbe numbers were about a quarter too high, and absorption near the edge was often only half the measured."}, "notes": ["The onsets share the error of HSE06's gap. In our tests on 150 semiconductors to which it gave 1 to 4 eV, HSE06 missed the measured gap by 0.3 eV on average, and was up to about 1 eV too narrow in ionic ones.", "The remaining notes are on the crystal's structure and ground state.", "The gap in r²SCAN+rVV10 is typically 20 to 30% too narrow, by our tests."], "caution": "Some of these results are doubtful; see the notes after them.", "structure": {"origin_choice": 2, "cell": {"a": 11.588}, "sites": [["Y", "16c", 0, 0, 0], ["Mg", "8b", 0.375, 0.375, 0.375], ["Se", "32e", 0.2459, 0.2459, 0.2459]], "relaxed_in": "r²SCAN+rVV10", "starting_structure": "a calculated one from the Materials Project"}, "values": {"refractive_index_at_long_wavelengths": 2.38, "electronic_permittivity": 5.69, "refractive_index_at_589_nm": 2.55, "abbe_number": null, "onset_of_direct_absorption_at_1_per_μm_eV": 3.05, "onset_above_band_gap_eV": 0.88, "onset_of_direct_absorption_at_10_per_μm_eV": 3.45, "direct_absorption_at_589_nm_per_μm": 0, "efficiency_of_an_ideal_solar_cell_0.5_μm_thick_by_direct_absorption_percent": 4.7}, "ground_state": {"method": "r²SCAN+rVV10", "program": "dft", "energy_above_hull_meV_per_atom": 7, "magnetic_order": "none"}, "notes_on_the_results": {"notes": ["Every transition is moved up by 0.40 eV, which makes the least direct gap 2.17 eV, as in HSE06. That is also its band gap.", "The transition across r²SCAN+rVV10's least direct gap, at Γ, is weak: its Kane energy 2|p|²/m is 0.16 eV, as a mean over polarisations. That is summed over the 3 transitions within about 0.03 eV of the lowest. The first transition at that point whose mean Kane energy is 1 eV or more lies 1.24 eV higher.", "Direct absorption that is under 1 per μm, but can still matter in a thick piece, begins at the least direct gap of 2.17 eV.", "Up to 9 eV, the mean ε₂, smoothed, has peaks of 8.4 at 4.0 eV and 10 at 6.8 eV.", "The index rises by 0.1517 from 656 to 486 nm, for an Abbe number of 10.2, which doesn't count, since the crystal absorbs at or near those wavelengths.", "Sunlight (AM1.5G) offers 11.2 mA/cm² above the band gap of 2.17 eV, of which a film 500 nm thick on a mirror, with no reflection at its front, absorbs 2.8. With only the radiative loss of a perfect absorber with that gap, a film's efficiency would be 4.7%.", "Spin–orbit coupling, which is left out, narrows the least direct gap by 0.15 eV, and may move the onsets by as much. The absorption at 589 nm could then be much stronger."]}, "run_times": {"this_property": ["HSE06 single point (14 atoms, 3×3×3 k-mesh): 27 s on 16 vCPUs (Intel Xeon).", "r²SCAN+rVV10 single point with independent-particle optics, 2 runs (14 atoms, 4×4×4 k-mesh): 21 s (1 k-point for the optics, 46 empty bands) and 2.6 min (90 empty bands) on 4 vCPUs (AMD EPYC).", "Together these used 19 vCPU-minutes."]}}